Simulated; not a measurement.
{"formula": "C12H4Cl8CrN2", "space_group": "C2/c", "property": "refractive index and optical absorption", "method": {"name": "r²SCAN+rVV10 by independent particles, moved to HSE06's gap, without excitons, local fields, phonons or spin–orbit coupling", "program": "dft", "known_error": "In our tests on three crystals of molecules or rare-gas atoms the refractive index was 6 to 9% too high, partly because their relaxed cells are denser than the measured ones."}, "notes": ["The onsets rest on HSE06's gap, which is too narrow in such crystals, and leave out excitons, which lower a real edge and so take back much of that error, or reverse it. In our two tests, that gap lay 0.3 and 0.4 eV above the measured edge of absorption."], "caution": "The crystal's structure or ground state is in some doubt; see the notes after the results.", "structure": {"cell": {"a": 14.111, "b": 8.542, "c": 14.307, "beta": 96.96}, "sites": [["Cr", "4e", 0, 0.1995, 0.25], ["C", "8f", 0.0062, 0.2679, 0.8989], ["C", "8f", 0.0314, 0.4165, 0.8724], ["C", "8f", 0.0322, 0.4555, 0.1273], ["C", "8f", 0.0837, 0.2457, 0.5724], ["C", "8f", 0.1211, 0.4839, 0.0942], ["C", "8f", 0.1475, 0.3686, 0.5677], ["N", "8f", 0.0133, 0.3128, 0.1607], ["H", "8f", 0.0551, 0.1709, 0.8959], ["H", "8f", 0.2172, 0.3505, 0.5453], ["Cl", "8f", 0.1182, 0.0608, 0.5427], ["Cl", "8f", 0.1286, 0.065, 0.2836], ["Cl", "8f", 0.1422, 0.4474, 0.8373], ["Cl", "8f", 0.199, 0.3306, 0.0918]], "relaxed_in": "r²SCAN+rVV10", "starting_structure": "a measured one from the Crystallography Open Database"}, "values": {"refractive_index_at_long_wavelengths": 2.11, "electronic_permittivity": 4.47, "refractive_index_at_589_nm": 2.75, "refractive_index_at_589_nm_by_polarisation": {"at 33° from a": 1.96, "along b": 2.92, "at 26° from c": 3.22}, "birefringence_at_long_wavelengths": 0.556, "birefringence_at_589_nm": 1.257, "abbe_number": null, "onset_of_direct_absorption_at_1_per_μm_eV": 2.16, "onset_above_band_gap_eV": 0.04, "onset_of_direct_absorption_at_10_per_μm_eV": 2.18, "direct_absorption_at_589_nm_per_μm": 0, "efficiency_of_an_ideal_solar_cell_0.5_μm_thick_by_direct_absorption_percent": 18.9}, "ground_state": {"method": "r²SCAN+rVV10", "program": "dft", "energy_above_hull_meV_per_atom": 308, "magnetic_order": "none"}, "notes_on_the_results": {"notes": ["Every transition is moved up by 0.59 eV, which makes the least direct gap 2.16 eV, as in HSE06. The band gap in HSE06 is 2.12 eV, and without phonons nothing is absorbed between the two.", "The transition across r²SCAN+rVV10's least direct gap, at Γ, is weak: its Kane energy 2|p|²/m is 0.36 eV, as a mean over polarisations. The first transition at that point whose mean Kane energy is 1 eV or more lies 1.92 eV higher. But absorption is strong just above that gap, so the transition across the least direct gap doesn't describe the edge.", "Some polarisation reaches 1 per μm at 2.16 eV, and at 2.58 eV all of them do, a spread of 0.42 eV. The first polarisation lies at 18° from c and the last at 31° from a, 85° apart.", "Up to 9 eV, the mean ε₂, smoothed by 0.1 eV, has 6 peaks, of which the lowest in energy and the most prominent are 4.0 at 2.6 eV, 3.5 at 3.9 eV, 3.3 at 4.4 eV and 4.3 at 5.4 eV.", "The mean index rises by 0.1356 from 656 to 486 nm, for an Abbe number of 13.1, which doesn't count, since the crystal absorbs at or near those wavelengths.", "Sunlight (AM1.5G) offers 12.1 mA/cm² above the band gap of 2.12 eV, of which a film 500 nm thick on a mirror, with no reflection at its front, absorbs 11.3. With only the radiative loss of a perfect absorber with that gap, a film's efficiency would be 18.9%.", "The remaining notes are on the crystal's structure and ground state.", "In our tests on crystals of molecules, so narrow a gap in r²SCAN+rVV10 was typically 25 to 40% narrower than HSE06's."]}, "run_times": {"this_property": ["HSE06 single point with band energies (54 atoms, 15 k-points, bands at 5 k-points): 81 s on 32 vCPUs (Intel Xeon).", "r²SCAN+rVV10 single point with independent-particle optics (54 atoms, 24 k-points, 12-point k-mesh for the optics, 317 bands, k·p interpolation between the k-points): 58 s on 16 vCPUs (AMD EPYC).", "r²SCAN+rVV10 single point with independent-particle optics (54 atoms, 24 k-points, 1 k-point for the optics, 89 empty bands): 62 s on 16 vCPUs (Intel Xeon).", "Together these used 75 vCPU-minutes."]}}